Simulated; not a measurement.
{"formula": "PdSe6I2", "space_group": "P-1", "property": "orbital make-up of the electronic states", "method": {"name": "r²SCAN+rVV10, with Löwdin's projections of the states", "program": "our DFT code", "known_error": "In our tests on 61 crystals, our DFT code and VASP agreed within 0.05 eV on a centre and 1 point on a share nine times in ten, but another choice of orbitals often changes a share by 10 to 60% of itself, and typically moves a centre by 0.1 eV, or by 0.3 for an early metal's d and 0.7 for a metal's p."}, "notes": ["Our DFT code projects the states on free atoms' orbitals, made orthogonal by Löwdin's method, and our own script averages over energy, so counts and shares are approximate.", "A shell's centre is the mean energy of the middle 80% of its filled states, over all its element's atoms, and its marks are the means around their 10% and 90% points. Its count includes its share of the bonds, so a formally empty shell has one too.", "Energies are from the valence-band top, and states are counted down to −12 eV, or −17 for Se 4p and I 5p. A shell may have gaps between its marks, so its centre is a mean and needn't be a level. Weight in a distant band can pull a mark far out, and the centre too.", "The shares of the highest filled and the lowest empty state are means over any states that are degenerate with them. Those within 0.3 eV can differ, since a flatter band nearby can outweigh that state.", "The rest of the states lies in shells that aren't named, such as most elements' outer s, or in no orbital, as between the atoms. Most metals' empty p shells aren't projected on, so their neighbours' counts and shares take in part of that weight.", "These states are calculated without spin–orbit coupling, which would split I 5p and Se 4p."], "caution": "The crystal's structure or ground state is in some doubt; see the notes after the results.", "values": {"filled_shells": {"Pd 4d": {"electrons_per_atom": 9.0, "centre_eV": -2.52, "lower_mark_eV": -4.7, "upper_mark_eV": -0.8}, "Se 4p": {"electrons_per_atom": 4.0, "centre_eV": -3.37, "lower_mark_eV": null, "upper_mark_eV": -0.8}, "I 5p": {"electrons_per_atom": 5.3, "centre_eV": -2.05, "lower_mark_eV": -4.4, "upper_mark_eV": -0.6}}, "shares_within_0.3_eV_of_the_valence_band_top_percent": {"Se 4p": 44, "I 5p": 33, "Pd 4d": 19, "the rest": 3}, "shares_within_0.3_eV_of_the_conduction_band_bottom_percent": {"Se 4p": 47, "Pd 4d": 25, "I 5p": 20, "the rest": 9}, "shares_of_the_highest_filled_state_percent": {"Se 4p": 72, "I 5p": 14, "Pd 4d": 10, "the rest": 4}, "shares_of_the_lowest_empty_state_percent": {"Se 4p": 45, "Pd 4d": 25, "I 5p": 20, "the rest": 10}}, "structure": {"cell": {"a": 4.477, "b": 7.734, "c": 8.305, "alpha": 65.01, "beta": 87.17, "gamma": 81.61}, "sites": [["Pd", "1a", 0, 0, 0], ["Se", "2i", 0.0757, 0.5177, 0.7504], ["Se", "2i", 0.1497, 0.7325, 0.2828], ["Se", "2i", 0.1629, 0.2184, 0.4928], ["I", "2i", 0.4202, 0.8199, 0.8689]], "relaxed_in": "r²SCAN+rVV10", "starting_structure": "a calculated one, made by putting other elements into a structure from the Materials Project or the Crystallography Open Database and relaxing it with the learned potential PET-OMat"}, "ground_state": {"method": "r²SCAN+rVV10", "program": "our DFT code", "energy_above_hull_meV_per_atom": 3, "magnetic_order": "none"}, "notes_on_the_results": {"notes": ["Part of Se 4p lies far down, among the s bands, which pull its lower mark down to −7.3 eV, so that isn't given as a value.", "The remaining notes are on the crystal's structure and ground state.", "Only estimates put some other structures of this formula higher, so one may still be lower. They rest partly on a stored DFT result in our DFT code's r²SCAN, shifted by a fit to the scale of our DFT code's r²SCAN+rVV10, and partly on a structure that a learned potential relaxed, and DFT didn't.", "In our tests on compounds of Rh, Ir, Pd, Pt or Au with oxygen or a halogen, so narrow a gap in r²SCAN+rVV10 was typically 45 to 65% narrower than HSE06's, which may itself be too wide."]}, "run_times": {"this_property": ["Our DFT code, r²SCAN+rVV10 single point with density of states (9 atoms, 140 k-points, 832-point k-mesh for the density of states): 37 s on 16 vCPUs (AMD EPYC)."]}}